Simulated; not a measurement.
{"formula": "SrGdCuSe3", "space_group": "Pnma", "property": "Bader charges", "method": {"name": "r²SCAN+rVV10, with Bader's analysis of the density", "program": "our DFT code", "known_error": "In our tests on over 100 crystals, our DFT code's and VASP's mean charges of an element differed by 0.01 e in the median, and by about 0.3 e at most, in perchlorates, where our DFT code's match a calculation with all the electrons."}, "notes": ["Sites are numbered by element in the order of the structure's list, and are given only where an element's atoms differ by 0.05 e or more.", "A Bader charge is not an oxidation state: in a salt it's usually smaller, and in an alloy it also counts how the atoms share the space.", "Our own script averages the atoms' charges, and gives any maximum of the density on a bond between two like atoms of a non-metal or metalloid to those atoms.", "The remaining notes are on the crystal's structure and ground state.", "The gap in r²SCAN+rVV10 is typically 20 to 30% too narrow, by our tests.", "r²SCAN+rVV10 can choose the wrong magnetic order, or give one to a crystal that really has none."], "caution": "The crystal's structure or ground state is in some doubt; see the notes after the results.", "values": {"mean_charges_e": {"Sr": 1.53, "Gd": 1.83, "Cu": 0.28, "Se": -1.21}, "charges_of_unlike_sites_e": {"Se1": -1.2, "Se2": -1.19, "Se3": -1.25}, "mean_basin_volumes_Å3": {"Sr": 19.2, "Gd": 16.9, "Cu": 14.5, "Se": 32.0}}, "structure": {"cell": {"a": 10.679, "b": 4.086, "c": 13.452}, "sites": [["Sr", "4c", 0.2278, 0.25, 0.0001], ["Gd", "4c", 0.4848, 0.25, 0.2429], ["Cu", "4c", 0.2623, 0.25, 0.7217], ["Se", "4c", 0.0874, 0.25, 0.6054], ["Se", "4c", 0.2383, 0.25, 0.328], ["Se", "4c", 0.4474, 0.25, 0.6144]], "relaxed_in": "r²SCAN+rVV10", "starting_structure": "a calculated one from the Materials Project"}, "ground_state": {"method": "r²SCAN+rVV10", "program": "our DFT code", "energy_above_hull_meV_per_atom": 0, "magnetic_order": "antiferromagnetic", "kind_of_order_is_decided_in_this_method": false}, "notes_on_the_results": {"notes": ["The remaining notes are on the crystal's structure and ground state.", "The magnetic order is undecided, since the lowest states are too close to rank with confidence.", "The gap depends on the order: in r²SCAN+rVV10 and on the same k-points, another state, with a net moment of 3.5 μB per formula unit, has a gap that is 0.12 eV narrower."]}, "run_times": {"this_property": ["Our DFT code, r²SCAN+rVV10 single point with Bader charges (24 atoms, 72 k-points, spin-polarised): 2.8 min on 16 vCPUs (AMD EPYC)."]}}